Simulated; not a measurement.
{"formula": "Li3Mg4Cu", "space_group": "P4/mmm", "property": "orbital make-up of the electronic states", "method": {"name": "r²SCAN, with Löwdin's projections of the states", "program": "our DFT code", "known_error": "In our tests on 61 crystals, our DFT code and VASP agreed within 0.05 eV on a centre and 1 point on a share nine times in ten, but another choice of orbitals often changes a share by 10 to 60% of itself, and typically moves a centre by 0.1 eV, or by 0.3 for an early metal's d and 0.7 for a metal's p."}, "notes": ["Our DFT code projects the states on free atoms' orbitals, made orthogonal by Löwdin's method, and our own script averages over energy, so counts and shares are approximate.", "A shell's centre is the mean energy of the middle 80% of its filled states, over all its element's atoms, and its marks are the means around their 10% and 90% points. Its count includes its share of the bonds, so a formally empty shell has one too.", "Energies are from the Fermi level, and states are counted down to −12 eV. A shell may have gaps between its marks, so its centre is a mean and needn't be a level. Weight in a distant band can pull a mark far out, and the centre too.", "Densities of states are of both spins, and are converged to about 5%, except beside narrow peaks and in dips. Those at the Fermi level are averaged over about 0.1 eV, so beside a steep edge they take in its tail."], "caution": "Some of these results are doubtful; see the notes after them.", "structure": {"cell": {"a": 3.249, "c": 14.181}, "sites": [["Li", "1a", 0, 0, 0], ["Li", "2g", 0, 0, 0.2633], ["Mg", "2h", 0.5, 0.5, 0.1312], ["Mg", "2h", 0.5, 0.5, 0.3945], ["Cu", "1b", 0, 0, 0.5]], "relaxed_in": "r²SCAN", "starting_structure": "a calculated one from the Alexandria database"}, "values": {"filled_shells": {"Cu 3d": {"electrons_per_atom": 9.9, "centre_eV": -3.08, "lower_mark_eV": -3.6, "upper_mark_eV": -2.6}}, "states_at_the_fermi_level_per_eV_per_atom": 0.36, "mean_states_per_eV_per_atom_in_ranges_from_the_fermi_level": {"−1.5 to 0 eV": 0.38, "−0.3 to 0 eV": 0.36, "0 to 0.3 eV": 0.34, "0 to 1.5 eV": 0.28}, "shares_at_the_fermi_level_percent": {"Cu 3d": 2, "the rest": 98}, "states_at_the_fermi_level_per_eV_per_atom_of_its_element": {"Cu 3d": 0.05}}, "ground_state": {"method": "r²SCAN", "program": "our DFT code", "energy_above_hull_meV_per_atom": 16, "magnetic_order": "none"}, "notes_on_the_results": {"notes": ["Within 1.5 eV of the Fermi level the density of states, per eV and atom and averaged over about 0.1 eV, is highest (0.41) at −0.75 eV. Within 1.5 eV of the Fermi level it is lowest (0.23) at the upper end of that range.", "The rest of the states lies in shells that aren't named, such as most elements' outer s, or in no orbital, as between the atoms. At the Fermi level it is so large that the named shells are a poor description. Most metals' empty p shells aren't projected on, so their neighbours' counts and shares take in part of that weight."]}, "run_times": {"this_property": ["Our DFT code, r²SCAN single point with density of states (8 atoms, 363 k-points, 2,000-point k-mesh for the density of states): 16 s on 16 vCPUs (Intel Xeon)."]}}